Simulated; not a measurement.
{"title": "Ligand exchange on a hydrogen-ended face, on Si(100)-(2×1), with one H on each dimer atom: Al₂Me₆ binds at Si–H and loses Me as CH₄", "sort": "ligand exchange on a hydrogen-ended face", "process": "Steps of this sort occur in a precursor's half-cycle of atomic layer deposition. These molecules and this surface are one of many combinations that were calculated for comparison, and need not be a working process.", "equation": "Si–H* + Al₂Me₆ → Si–Al₂Me₅* + CH₄", "notation": "A star marks what is bound to the surface. Me is methyl.", "surface": "Si(100)-(2×1), with one H on each dimer atom", "molecules": ["Al₂Me₆, trimethylaluminium dimer", "CH₄, methane"], "series": [{"series": "on several surfaces: Al₂Me₆ binds at X–H and loses Me as CH₄", "what_changes": "the surface", "here": "Si(100)-(2×1), with one H on each dimer atom"}, {"series": "on Si(100)-(2×1), with one H on each dimer atom: Al₂L₆ binds at Si–H and loses L as HL", "what_changes": "the ligand L", "here": "Me"}, {"series": "on Si(100)-(2×1), with one H on each dimer atom: a precursor of Al binds at Si–H and loses Me as CH₄", "what_changes": "the rest of the precursor", "here": "Al₂Me₆"}], "method": {"slab": "The slab was cut from the bulk crystal, with 7 atomic layers and an H-capped back. The lowest 2 layers and their H are held. The cell has r²SCAN+rVV10's own lattice constants. This is the flat monohydride, whereas a wafer that was last cleaned in HF is rougher and richer in H. For this record DFT relaxed all but the 32 held atoms of the slab's 80 (Si₅₆H₂₄), in a periodic cell of 10.87 by 10.87 Å at 90° (1.18 nm²) that is 30 Å high. Any DFT that went into making the slab beforehand, as for its lattice constants, was done in our DFT code, another plane-wave PAW code.", "dft": "Plane-wave PAW DFT in VASP 6.6.1, with a cutoff of 500 eV, a 2×2 mesh of k-points shifted from Γ by 0.5 and 0.5 of a step, Gaussian smearing of 0.01 eV and a dipole correction. Each gas is one molecule in a box, at the same cutoff. The PAW datasets are VASP's Al, C_GW_new, H_GW and Si, whose projectors are applied in real space on slabs. Structures were converged on r²SCAN+rVV10's own forces, to 0.03 eV/Å unless a doubt says otherwise, by our optimiser, in which a learned potential only chooses the next point. Each energy is then a single point from a fresh start, with its total moment held at a whole number. Where a closed shell on a slab had orbitals that polarise easily, or a narrow gap, a start with opposed moments was tried too, and a triplet if that won, if the gap was narrow or, in r²SCAN+rVV10, if one atom had filled and empty levels close together. A molecule with a small gap was tried at other total moments. Other methods began from r²SCAN+rVV10's moments, and on a slab kept an open shell's total. The lowest state is given, and that search can miss a lower one. The values in HSE06-D3(BJ), rev-vdW-DF2 and RPBE are such single points on r²SCAN+rVV10's structures, and not those methods' own minima or saddles. RPBE has no dispersion term, so can put a state that dispersion binds, as it does a large adsorbed molecule, far too high. The values on a finer k-mesh are single points on the same structures. Short launches in RPBE start each run, seed its spins, and print the charges of r²SCAN+rVV10's orbitals, which they then hold still. Their energies and forces, of which VASP can warn, aren't used.", "search": "Paths were searched with the potential PET-MAD (PET-MAD-S 1.6, learned from r²SCAN without spin), with D3(BJ) added. From 2 choices of reacting atoms it relaxed 224 poses with the bonds half made, tried to climb from 32 of them to saddles, and drove the bonds from 20 other starts, and found 17 paths, repeats included. A second learned potential made 149 further searches for saddles and relaxed 200 poses of the adsorbed gas. The path that is given began as the second potential's proposal. 9 of the lowest paths were then tried in DFT. The record gives one that runs downhill from the gas if there is one, and otherwise the lowest, preferring those without side reactions. Each saddle has a negative curvature in DFT, and was followed down on both sides. A lower path, or another reaction altogether, may exist. Any barrier between the gas and the path's start wasn't searched for in DFT.", "clusters": "A value “on a cluster” is the slab's in HSE06-D3(BJ), plus the named method's less HSE06-D3(BJ)'s on C6H28Al2Si4, which is cut from each structure around the reacting atoms, with H on its 8 cut bonds. A gas is its own cluster. Those runs are PySCF's, all-electron and scalar-relativistic (X2C), with density fitting and no counterpoise correction. The functionals are in x2c-TZVPPall with added diffuse functions, and the VV10 and rVV10 terms are evaluated on densities that were converged without them. Whatever the cluster leaves out, such as most of a molecule's binding by dispersion, stays the hybrid's. As a test of the cut, the change from r²SCAN+rVV10 to HSE06-D3(BJ) in the barrier differs by 0.03 eV between cluster and slab, or 2% of that value. In six other cases, ωB97M-V's values on a cluster lay a mean 0.07 eV (6%) from its values on the whole slab in our DFT code, mostly binding more, and 0.19 eV (25%) for one adsorption.", "zero_point_terms": "They are harmonic, from the vibrations of 17 atoms at and around the reacting bonds, with all the others held. Each is for r²SCAN+rVV10's own states, and needn't suit a method whose value is between others. None is given for a value whose free molecule isn't wholly among those atoms. DFT's are from central differences of 0.03 Å, which soften the turning of an X–H, so that a free H₂'s or HF's reads up to about 200i cm⁻¹. "}, "known_errors": ["This sort of step hasn't been checked against measurements. Where 17 of our saddles' energies from the gas were set against experiments, mostly for small molecules on silicon and metals, r²SCAN+rVV10 was off by 0.38 eV on average (70% of their mean size), and too low in 16. On the same structures the error was 0.30 eV (55%) in rev-vdW-DF2, 0.28 eV (51%) in RPBE. These checks, and any counts of repeated searches, are from calculations in our DFT code, another code. On our DFT code's structures for 81 cases, VASP's barriers and energies differed from that code's by a mean 0.016 eV in r²SCAN+rVV10 (1.4% of their mean size), by 0.009 eV or less in HSE06-D3(BJ) and RPBE (under 1%), and by 0.031 eV in rev-vdW-DF2 (3%). In the 38 quickest of 64 cases that were repeated whole, r²SCAN+rVV10's values differed by a median 0.013 eV (1%). But three of those searches ended with another path or site, and had values up to fourfold, or 1.5 eV, apart.", "In 97 random steps of this kind, searched with one potential, a second search with twice the tries found a path more than 0.1 eV lower, or one with no barrier, in 16, where barriers averaged 0.9 eV. Three slower ones hadn't ended, and neither search can find a mechanism that wasn't among its routes.", "In our DFT code, a finer k-mesh moved barriers and reaction energies by under 0.01 eV on average (under 1%), and by 0.17 eV at most.", "Energies are electronic ones, extrapolated to no smearing, with no zero-point, thermal or entropy terms and no spin–orbit coupling. They hold for this slab and coverage, and the slab's size wasn't varied for this case."], "reacting_bonds": {"site_and_mechanism": "at a SiH bonded to three Si, with that group's own hydrogen", "bonds_to_form": ["H79–C82", "Al81–Si55"], "bonds_to_break": ["Si55–H79", "Al81–C82"], "bonds_free_to_break_or_stay": ["Al81–C90"]}, "outcome": "One saddle was found on the path.", "values": [{"quantity": "barrier", "definition": "The energy of the saddle less that of the adsorbed complex. The path itself starts 0.05 eV above the latter, and no barrier between those two was calculated.", "eV": {"r²SCAN+rVV10": 1.61, "HSE06-D3(BJ)": 1.58, "rev-vdW-DF2": 1.56, "RPBE": 1.85, "ωB97M-V on a cluster": 1.88, "r²SCAN+rVV10 on a finer k-mesh": 1.61}, "agreement": "The slab's 3 methods with dispersion span 0.05 eV, or 3% of r²SCAN+rVV10's value.", "zero_point_term_to_add_eV": {"r²SCAN+rVV10": -0.04}}, {"quantity": "saddle's energy from the gas", "definition": "The energy of the saddle less that of the reactants apart. It's negative where the saddle lies below the gas's level.", "eV": {"r²SCAN+rVV10": 1.12, "HSE06-D3(BJ)": 0.93, "rev-vdW-DF2": 1.04, "RPBE": 2.24, "ωB97M-V on a cluster": 1.28, "r²SCAN+rVV10 on a finer k-mesh": 1.12}, "agreement": "The slab's 3 methods with dispersion agree on the sign, and span 0.19 eV, or 17% of r²SCAN+rVV10's value. RPBE, without dispersion, has the same sign as r²SCAN+rVV10."}, {"quantity": "reverse barrier", "definition": "The energy of the saddle less that of the path's end.", "eV": {"r²SCAN+rVV10": 2.11, "HSE06-D3(BJ)": 2.21, "rev-vdW-DF2": 2.1, "RPBE": 2.2, "ωB97M-V on a cluster": 2.34, "r²SCAN+rVV10 on a finer k-mesh": 2.11}, "agreement": "The slab's 3 methods with dispersion span 0.11 eV, or 5% of r²SCAN+rVV10's value.", "zero_point_term_to_add_eV": {"r²SCAN+rVV10": -0.11}}, {"quantity": "largest rise", "definition": "Each method's own largest rise from one state to a later one, between the reactants and the products, among the states that it calculated. In r²SCAN+rVV10 it's from the adsorbed complex to the saddle.", "eV": {"r²SCAN+rVV10": 1.61, "HSE06-D3(BJ)": 1.58, "rev-vdW-DF2": 1.56, "RPBE": 2.24, "ωB97M-V on a cluster": 1.88, "r²SCAN+rVV10 on a finer k-mesh": 1.61}, "agreement": "The slab's 3 methods with dispersion span 0.05 eV, or 3% of r²SCAN+rVV10's value.", "zero_point_term_to_add_eV": {"r²SCAN+rVV10": -0.04}}, {"quantity": "adsorption energy", "definition": "The energy of the adsorbed complex less that of the reactants apart. It's negative where the gas binds, before it reacts. Only places near the reacting sites were searched.", "eV": {"r²SCAN+rVV10": -0.49, "HSE06-D3(BJ)": -0.64, "rev-vdW-DF2": -0.52, "RPBE": 0.39, "ωB97M-V on a cluster": -0.6, "r²SCAN+rVV10 on a finer k-mesh": -0.49}, "agreement": "The slab's 3 methods with dispersion agree on the sign, and span 0.15 eV, or 31% of r²SCAN+rVV10's value. RPBE, without dispersion, has the opposite sign to r²SCAN+rVV10."}, {"quantity": "reaction energy", "definition": "The energy of the products apart less that of the reactants apart. It's negative where the step releases energy. The surface after was relaxed from this path's end, and may not be in its lowest form.", "eV": {"r²SCAN+rVV10": -0.83, "HSE06-D3(BJ)": -1.07, "rev-vdW-DF2": -0.89, "RPBE": -0.14, "ωB97M-V on a cluster": -0.86, "r²SCAN+rVV10 on a finer k-mesh": -0.83}, "agreement": "The slab's 3 methods with dispersion agree on the sign, and span 0.24 eV, or 29% of r²SCAN+rVV10's value. RPBE, without dispersion, has the same sign as r²SCAN+rVV10."}, {"quantity": "reaction energy before anything leaves", "definition": "The energy of the path's end less that of the reactants apart.", "eV": {"r²SCAN+rVV10": -0.99, "HSE06-D3(BJ)": -1.28, "rev-vdW-DF2": -1.07, "RPBE": 0.04, "ωB97M-V on a cluster": -1.06, "r²SCAN+rVV10 on a finer k-mesh": -0.99}, "agreement": "The slab's 3 methods with dispersion agree on the sign, and span 0.29 eV, or 29% of r²SCAN+rVV10's value. RPBE, without dispersion, has the opposite sign to r²SCAN+rVV10."}, {"quantity": "desorption energy of what leaves", "definition": "The energy of the products apart less that of the path's end. It includes the surface's relaxation afterwards, and no barrier to it was searched for.", "eV": {"r²SCAN+rVV10": 0.17, "HSE06-D3(BJ)": 0.21, "rev-vdW-DF2": 0.18, "RPBE": -0.17, "ωB97M-V on a cluster": 0.2, "r²SCAN+rVV10 on a finer k-mesh": 0.17}, "agreement": "The slab's 3 methods with dispersion agree on the sign, and span 0.04 eV, or 24% of r²SCAN+rVV10's value. RPBE, without dispersion, has the opposite sign to r²SCAN+rVV10.", "zero_point_term_to_add_eV": {"r²SCAN+rVV10": -0.03}}], "rate_constants": {"about": "log₁₀ of rates in s⁻¹ over one saddle at one site, by harmonic transition-state theory. Each takes its method's energies, and r²SCAN+rVV10's quantum vibrations of the atoms that the zero-point terms cover, with those under 50 cm⁻¹ raised to that. The spread is that of the methods with dispersion. It isn't the whole error, since tunnelling, other paths, anharmonic motion and the other atoms' entropy are left out. None is given where a barrier is too low for the theory, or from a molecule that the method binds by under 3kT. They haven't been checked against measurements, and aren't rates of growth or etching.", "tables": [{"of": "From the adsorbed complex over the saddle. The molecule can desorb instead, so this doesn't rank gases by how readily they react.", "rates": [{"celsius": 100, "log10_per_second": {"r²SCAN+rVV10": -8.7, "HSE06-D3(BJ)": -8.3, "rev-vdW-DF2": -8.0, "RPBE": null, "ωB97M-V on a cluster": -12.4}, "spread_in_decades": 4.4}, {"celsius": 200, "log10_per_second": {"r²SCAN+rVV10": -4.2, "HSE06-D3(BJ)": -3.8, "rev-vdW-DF2": -3.6, "RPBE": null, "ωB97M-V on a cluster": -7.1}, "spread_in_decades": 3.5}, {"celsius": 300, "log10_per_second": {"r²SCAN+rVV10": -1.2, "HSE06-D3(BJ)": -0.9, "rev-vdW-DF2": -0.8, "RPBE": null, "ωB97M-V on a cluster": -3.6}, "spread_in_decades": 2.8}, {"celsius": 400, "log10_per_second": {"r²SCAN+rVV10": 0.8, "HSE06-D3(BJ)": 1.1, "rev-vdW-DF2": 1.2, "RPBE": null, "ωB97M-V on a cluster": -1.2}, "spread_in_decades": 2.4}]}, {"of": "Backwards from the path's end over the saddle. The molecule can desorb instead, so this doesn't rank gases by how readily they react.", "rates": [{"celsius": 100, "log10_per_second": {"r²SCAN+rVV10": -16.1, "HSE06-D3(BJ)": -17.4, "rev-vdW-DF2": -15.9, "RPBE": null, "ωB97M-V on a cluster": -19.1}, "spread_in_decades": 3.2}, {"celsius": 200, "log10_per_second": {"r²SCAN+rVV10": -10.4, "HSE06-D3(BJ)": -11.5, "rev-vdW-DF2": -10.3, "RPBE": null, "ωB97M-V on a cluster": -12.8}, "spread_in_decades": 2.5}, {"celsius": 300, "log10_per_second": {"r²SCAN+rVV10": null, "HSE06-D3(BJ)": -7.7, "rev-vdW-DF2": -6.7, "RPBE": null, "ωB97M-V on a cluster": -8.7}}, {"celsius": 400, "log10_per_second": {"r²SCAN+rVV10": null, "HSE06-D3(BJ)": -4.9, "rev-vdW-DF2": null, "RPBE": null, "ωB97M-V on a cluster": null}}]}]}, "notes": ["A separate search over sites and conformers found no product of this equation alone that lies more than 0.05 eV below this path's.", "HSE06-D3(BJ)'s exact exchange is on VASP's coarser grid (PRECFOCK = Fast). "], "states": {"about": "All of these are r²SCAN+rVV10's, unless a key names another method. An atom's number is its place in the cell, and a bonded neighbour is any atom within about 1.3 times the sum of the covalent radii, which at a saddle can be a mere contact. Energies count from the surface before the step, with any arriving gas far away. An imaginary wavenumber is from DFT's curvature along a direction that the optimiser's model gave, so its size is roughly a lower limit. Stiff vibrations are the harmonic ones above 1300 cm⁻¹, of the atoms around the reacting bonds alone. A slab's gap and edges are those of the whole thin slab at its k-points, surface states and underside included, so they aren't the material's own. Those points omit Γ, so they can overstate even the slab's gap, and serve only to compare states. Where a molecule has no bound empty level, its LUMO is a state of its box. The dipole is the whole cell's, and is positive where its positive end is on top. Bader's charges are left out where their basins were doubtful, and on a slab with covalent bonds between like atoms, where their signs can mislead. Hirshfeld's are on another scale, and are usually several times smaller. ", "in_order": [{"state": "the surface before the step", "is": "a minimum", "lengths_Å": {"Si55–H79": 1.49}, "stiff_vibrations_per_cm": [2156], "bonded_neighbours_Å": {"Si55": "H79 1.49, Si47 2.35, Si42 2.36, Si54 2.41", "H79": "Si55 1.49"}, "hirshfeld_charges_e": {"Si55": 0.07, "H79": -0.07}, "gap_eV": {"r²SCAN+rVV10": 1.69, "HSE06-D3(BJ)": 2.12}, "band_edges_from_the_vacuum_eV": {"r²SCAN+rVV10": {"highest_filled": -5.26, "lowest_empty": -3.56}, "HSE06-D3(BJ)": {"highest_filled": -5.5, "lowest_empty": -3.38}}, "dipole_e_Å": 0.04}, {"state": "the arriving gas", "is": "a molecule of Al₂C₆H₁₈", "lengths_Å": {"Al81–C82": 1.95, "Al81–C90": 2.13}, "bonded_neighbours_Å": {"Al81": "C82 1.95, C86 1.96, C90 2.13, C103 2.13", "C82": "H83 1.10, H84 1.10, H85 1.10, Al81 1.95", "C90": "H92 1.09, H91 1.10, H93 1.10, Al94 2.12, Al81 2.13"}, "hirshfeld_charges_e": {"Al81": 0.44, "C82": -0.27, "C90": -0.22}, "homo_lumo_gap_eV": {"r²SCAN+rVV10": 6.06, "HSE06-D3(BJ)": 6.38}}, {"state": "the adsorbed complex", "is": "a minimum off the path, the lowest that was found with the gas whole, which may lie at another site", "energy_eV": -0.49, "lengths_Å": {"Al81–C82": 1.95, "Al81–C90": 2.12, "Al94–H75": 3.11, "H93–H79": 2.18}, "bonded_neighbours_Å": {"H75": "Si51 1.49", "H79": "Si55 1.49", "Al81": "C82 1.95, C86 1.96, C90 2.12, C103 2.13", "C82": "H85 1.10, H83 1.10, H84 1.10, Al81 1.95", "C90": "H92 1.09, H91 1.10, H93 1.10, Al94 2.12, Al81 2.12", "H93": "C90 1.10", "Al94": "C99 1.95, C95 1.96, C90 2.12, C103 2.13"}, "hirshfeld_charges_e": {"H75": -0.06, "H79": -0.06, "Al81": 0.43, "C82": -0.27, "C90": -0.23, "H93": 0.04, "Al94": 0.43}, "gap_eV": {"r²SCAN+rVV10": 1.69, "HSE06-D3(BJ)": 2.12}, "dipole_e_Å": 0.08}, {"state": "the path's start", "is": "a minimum", "energy_eV": -0.44, "lengths_Å": {"H79–C82": 2.82, "Al81–Si55": 4.25, "Si55–H79": 1.49, "Al81–C82": 1.96, "Al81–C90": 2.12}}, {"state": "the saddle", "is": "a saddle", "energy_eV": 1.12, "lengths_Å": {"H79–C82": 1.36, "Al81–Si55": 3.04, "Si55–H79": 1.99, "Al81–C82": 2.15, "Al81–C90": 2.05}, "angles_deg": {"Si55–H79–C82": 169, "Al81–C82–H79": 56, "H79–Si55–Al81": 35, "C82–Al81–Si55": 78, "C90–Al81–Si55": 87}, "imaginary_wavenumber_per_cm": 978, "bonded_neighbours_Å": {"Si55": "Si42 2.37, Si47 2.38, Si54 2.42, Al81 3.04", "H79": "C82 1.36, Al81 1.80", "Al81": "H79 1.80, C86 1.95, C90 2.05, C82 2.15, C103 2.21, Si55 3.04", "C82": "H84 1.09, H85 1.09, H83 1.10, H79 1.36, Al81 2.15", "C90": "H91 1.10, H93 1.10, H92 1.10, Al81 2.05, Al94 2.17"}, "hirshfeld_charges_e": {"Si55": -0.02, "H79": 0.0, "Al81": 0.43, "C82": -0.17, "C90": -0.23}, "gap_eV": {"r²SCAN+rVV10": 1.69, "HSE06-D3(BJ)": 2.11}, "dipole_e_Å": 0.57}, {"state": "the path's end", "is": "a minimum", "energy_eV": -0.99, "lengths_Å": {"H79–C82": 1.09, "Al81–Si55": 2.45, "Si55–H79": 5.64, "Al81–C82": 5.5, "Al81–C90": 2.1}, "bonded_neighbours_Å": {"Si55": "Si42 2.37, Si47 2.37, Si54 2.41, Al81 2.45", "H79": "C82 1.09", "Al81": "C86 1.96, C90 2.10, C103 2.11, Si55 2.45", "C82": "H85 1.09, H83 1.09, H84 1.09, H79 1.09", "C90": "H93 1.09, H91 1.10, H92 1.10, Al81 2.10, Al94 2.15"}, "hirshfeld_charges_e": {"Si55": -0.05, "H79": 0.03, "Al81": 0.34, "C82": -0.16, "C90": -0.22}, "gap_eV": {"r²SCAN+rVV10": 1.7, "HSE06-D3(BJ)": 2.13}, "dipole_e_Å": 0.28}, {"state": "the surface after the step", "is": "a minimum", "lengths_Å": {"Al81–Si55": 2.45, "Al81–C90": 2.11}, "stiff_vibrations_per_cm": [1425, 1432, 2972, 3020, 3102], "bonded_neighbours_Å": {"Si55": "Si42 2.37, Si47 2.37, Si54 2.41, Al81 2.45", "Al81": "C86 1.96, C90 2.11, C103 2.11, Si55 2.45", "C90": "H93 1.09, H91 1.10, H92 1.10, Al81 2.11, Al94 2.14"}, "hirshfeld_charges_e": {"Si55": -0.05, "Al81": 0.34, "C90": -0.22}, "gap_eV": {"r²SCAN+rVV10": 1.7, "HSE06-D3(BJ)": 2.13}, "band_edges_from_the_vacuum_eV": {"r²SCAN+rVV10": {"highest_filled": -4.91, "lowest_empty": -3.21}, "HSE06-D3(BJ)": {"highest_filled": -5.18, "lowest_empty": -3.06}}, "dipole_e_Å": 0.27}, {"state": "the leaving gas", "is": "a molecule of CH₄", "lengths_Å": {"H79–C82": 1.09}, "bonded_neighbours_Å": {"H79": "C82 1.09", "C82": "H79 1.09, H84 1.09, H85 1.09, H83 1.09"}, "hirshfeld_charges_e": {"H79": 0.04, "C82": -0.16}, "homo_lumo_gap_eV": {"r²SCAN+rVV10": 9.68, "HSE06-D3(BJ)": 10.15}}]}, "structures": {"about": "Positions in Å of the reacting groups and the atoms that hold them, with the vacuum along +z. The slab is periodic in its plane, so two bonded atoms may be printed a cell apart. The minima and saddles are r²SCAN+rVV10's.", "the path's start": "Si42 6.87 9.43 13.73; Si47 9.59 12.16 13.70; Si54 10.37 8.65 14.93; Si55 8.68 10.36 14.91; H79 8.35 10.76 16.31; Al81 7.03 11.05 18.78; C82 8.10 12.65 18.38; H83 7.79 13.51 18.99; H84 9.17 12.49 18.59; H85 8.03 12.97 17.34; C86 7.72 9.21 18.81; H87 7.01 8.52 19.28; H88 8.66 9.14 19.36; H89 7.91 8.82 17.80; C90 5.34 10.97 17.51; H91 5.00 9.93 17.42; H92 4.52 11.60 17.13; H93 6.10 11.13 16.73; Al94 4.61 11.74 19.35; C95 3.15 10.53 19.83; H96 2.31 10.63 19.14; H97 2.76 10.74 20.83; H98 3.45 9.48 19.82; C99 4.36 13.67 19.22; H100 4.04 14.10 20.18; H101 5.26 14.21 18.91; H102 3.58 13.93 18.50; C103 6.18 11.30 20.72; H104 7.23 11.50 20.95; H105 5.95 10.33 21.16; H106 5.68 12.07 21.32", "the saddle": "Si42 6.91 9.45 13.76; Si47 9.56 12.11 13.74; Si54 10.34 8.70 14.95; Si55 8.62 10.40 15.10; H79 8.50 11.48 16.77; Al81 7.45 10.55 17.90; C82 8.61 12.35 17.80; H83 7.84 12.87 18.38; H84 9.48 12.13 18.42; H85 8.93 13.07 17.03; C86 8.16 8.75 18.12; H87 7.57 8.19 18.86; H88 9.19 8.77 18.48; H89 8.16 8.16 17.20; C90 5.65 10.95 17.01; H91 5.44 9.96 16.60; H92 4.65 11.39 17.12; H93 6.07 11.57 16.20; Al94 5.28 11.44 19.09; C95 3.92 10.17 19.67; H96 2.95 10.38 19.21; H97 3.77 10.19 20.76; H98 4.17 9.13 19.41; C99 5.03 13.37 19.22; H100 4.86 13.67 20.26; H101 5.86 13.98 18.85; H102 4.14 13.69 18.66; C103 7.04 10.85 20.05; H104 8.13 11.00 20.06; H105 6.86 9.87 20.49; H106 6.72 11.60 20.80", "the path's end": "Si42 6.90 9.44 13.72; Si47 9.58 12.13 13.76; Si54 10.37 8.67 14.90; Si55 8.65 10.36 15.02; H79 10.72 16.27 16.74; Al81 8.22 10.25 17.43; C82 11.05 16.41 17.77; H83 10.19 16.67 18.39; H84 11.51 15.49 18.12; H85 11.79 17.21 17.81; C86 8.27 8.49 18.29; H87 7.86 8.56 19.31; H88 9.29 8.12 18.38; H89 7.70 7.73 17.76; C90 6.38 11.21 17.77; H91 5.98 10.19 17.68; H92 5.77 11.60 18.60; H93 6.07 11.75 16.87; Al94 7.85 12.41 18.78; C95 7.56 12.30 20.71; H96 6.64 12.82 21.01; H97 8.38 12.76 21.27; H98 7.48 11.27 21.06; C99 7.91 14.06 17.75; H100 8.74 14.70 18.07; H101 8.07 13.86 16.68; H102 7.00 14.66 17.83; C103 9.68 11.35 18.49; H104 10.36 10.93 17.74; H105 9.90 10.83 19.43; H106 10.08 12.37 18.57"}, "run_times": ["search for the step's paths with the learned potential PET-MAD and D3(BJ) (106 atoms): 3,402 s on 16 vCPUs (Intel Xeon).", "first guesses at the step's saddles with the learned potential PET-MAD and D3(BJ) (106 atoms): 439 s on 16 vCPUs (AMD EPYC).", "searches for saddles and their ends with a learned potential, and not DFT, 3 runs (106 atoms): 32 to 297 s each on one shared H100.", "relaxations with a learned potential, and not DFT, 2 runs (101 to 106 atoms): 24 to 25 s each on one shared H100.", "checks of the proposed structures with the learned potential PET-MAD and D3(BJ), 2 runs (106 atoms): 29 to 77 s each on 8 vCPUs (AMD EPYC, Intel Xeon).", "search for the lowest product with the learned potential PET-MAD and D3(BJ) (106 atoms): 399 s on 16 vCPUs (AMD EPYC).", "single points of a molecule or a capped cluster in HSE06-D3(BJ), ωB97M-V, r²SCAN+rVV10, in a triple-zeta basis, in PySCF, 3 runs (5 to 26 atoms): 12 to 194 s each on 8 vCPUs (AMD EPYC).", "single points of a molecule or a capped cluster in HSE06-D3(BJ), ωB97M-V, r²SCAN+rVV10, in a triple-zeta basis, in PySCF, 4 runs (35 to 40 atoms): 303 to 463 s each on 16 vCPUs (AMD EPYC, Intel Xeon)."]}